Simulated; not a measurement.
{"formula": "Sr2V0.125Sn0.875O4", "space_group": "I4/mmm", "property": "random alloy", "of": {"alloy": "Sr2V1-xSnxO4", "x": 0.875}, "method": {"name": "r²SCAN+U (U = 1 eV on V) on a special quasirandom cell of 112 atoms, at 0 K and without the entropy of mixing; the gap is HSE06's without spin–orbit coupling, from that cell's highest filled level to its lowest empty one", "program": "The DFT code, and icet 4.0 for the arrangement", "known_error": "In our tests on seven magnetic oxides of Ti or V, HSE06's gap was 0.9 to 2.2 eV wider than the measured one."}, "notes": ["The gap is that of one small arrangement, whose outermost levels may lie on a few atoms, so it can differ in a larger cell.", "In our tests two codes' mixing energies differed by up to 1.3 meV per atom, which here would be 0.08 eV in the interaction parameter.", "HSE06 can hold up the moments of an open d shell, and open a false gap in a compound that is really a metal, or make a real gap far too wide.", "r²SCAN+U can choose the wrong magnetic order for an end member, or give one to a crystal that really has none.", "The cell holds only 2 V atoms, so it is a rough stand-in for a random alloy.", "The distances are means over each shared site's 6 nearest atoms."], "caution": "Some of these results are doubtful; see the notes after them.", "structure": {"cell": {"a": 4.054, "c": 12.503}, "sites": [["Sr", "4e", 0, 0, 0.3541], [{"V": 0.125, "Sn": 0.875}, "2a", 0, 0, 0], ["O", "4c", 0, 0.5, 0], ["O", "4e", 0, 0, 0.1618]], "relaxed_in": "r²SCAN+U", "starting_structure": "one between the relaxed Sr2VO4 and Sr2SnO4, both begun in the structure of Sr2VO4, which is a measured one from the Crystallography Open Database"}, "values": {"band_gap_eV": 3.22, "mixing_energy_meV_per_atom": -0.3, "interaction_parameter_eV_per_shared_site": -0.018, "formation_energy_eV_per_atom": -2.757, "net_spin_moment_μB_per_atom": 0.0, "mean_sizes_of_spin_moments_in_atomic_spheres_μB": {"V": 0.8}, "density_g_per_cm3": 5.65, "volume_Å3_per_atom": 14.68, "volume_above_vegards_law_percent": 0.2, "mean_nearest_neighbour_distances_Å": {"V–O": 1.96, "Sn–O": 2.05}}, "ground_state": {"method": "r²SCAN+U", "program": "dft", "energy_above_hull_meV_per_atom": 7}, "notes_on_the_results": {"notes": ["By a learned potential, Sr2SnO4 would distort in this structure and gain 12 meV per atom. Its energy and volume leave that out, while the alloy's cell was free to distort, so the mixing energy may be too low, and the departure from Vegard's law may be the distortion's.", "Among measured and predicted phases the hull is of Sr2SnO4 (P4_2/ncm), Sr3V2O8 (R-3m), SrO (Fm-3m) and Sn, and lies 7 meV per atom below the end members in this structure, from which the mixing energy is taken.", "The cell's spins were started in the antiferromagnetic order that was found for Sr2VO4, with its ions' orbitals filled as in the end members. No other start was tried, so a lower state may exist, and a real alloy's spins may be disordered. The mixing energy is taken from each end member's own lowest state, which for Sr2SnO4 has no moments.", "A U can give moments to a compound with one d electron that really has none, as it does the metal SrVO₃, and VO₂, whose ions really pair. An end member here has similarly small moments, so the alloy's values may share that doubt.", "The structure is the supercell's average, in Sr2VO4's symmetry, and the atoms lie up to 0.33 Å from its sites. A learned potential took the relaxation's first steps, and DFT finished it.", "The formation energy is relative to fcc Sr (ferromagnetic in r²SCAN, unlike the real metal; the moments lower that metal by about 8 meV per Sr atom), grey Sn, V's fitted energy and O₂'s fitted energy."]}, "run_times": {"this_property": ["r²SCAN+U single point, 20 runs: from 5 s (7 atoms, 100 k-points, spin-polarised) to 1.9 min (14 atoms, 256 k-points, spin-polarised) on 4 vCPUs, summing to 7.6 min.", "r²SCAN+U single point, 2 runs (spin-polarised): 7 s (14 atoms, 144 k-points, light settings) and 15 min (112 atoms, 36 k-points) on 16 vCPUs (AMD EPYC).", "r²SCAN+U single point (14 atoms, 50 k-points, spin-polarised): 3 s on one H100 GPU.", "r²SCAN+U search for the lowest filling of the orbitals, 5 runs (spin-polarised, light settings): from 4 s to 21 min (both of those: 14 atoms, 3×3×3 k-mesh) on 4 vCPUs, summing to 27 min.", "r²SCAN+U relaxation, 2 runs (spin-polarised): 24 s (7 atoms, 243 k-points, 7 steps) and 77 s (14 atoms, 120 k-points, 16 steps) on 4 vCPUs (Intel Xeon).", "r²SCAN+U relaxation, 2 runs (14 atoms, spin-polarised): 4 s (120 k-points, 3 steps) and 4 s (200 k-points, 6 steps) on one H100 GPU.", "r²SCAN+U relaxation, 3 runs (spin-polarised): from 17 s (14 atoms, 200 k-points, 2 steps) to 10 min (112 atoms, 18 k-points, 7 steps) on 16 vCPUs (AMD EPYC), summing to 11 min.", "r²SCAN+U single point (14 atoms, 48 k-points, spin-polarised): 49 s on 4 vCPUs (Intel Xeon Platinum 8375C).", "r²SCAN+U single point with band energies, 3 runs (14 atoms, 200 k-points, spin-polarised): from 22 s (bands at 17 k-points) to 68 s (bands at 128 k-points) on 4 vCPUs (Intel Xeon), summing to 2.1 min.", "r²SCAN+U single point with band energies, 2 runs (112 atoms, 36 k-points, spin-polarised): 14 min (bands at 15 k-points) and 21 min (bands at 53 k-points) on 16 vCPUs (AMD EPYC).", "The learned potential PET-MAD, first guess at the structure, which DFT may not use (7 atoms): 12 s on 4 vCPUs (AMD EPYC).", "r²SCAN single point, 3 runs (7 atoms): from 7 s (100 k-points, spin-polarised) to 9 s (400 k-points) on 4 vCPUs (AMD EPYC), summing to 23 s.", "r²SCAN relaxation, 2 runs (7 atoms): 8 s (75 k-points, 7 steps) and 9 s (100 k-points, 5 steps) on 4 vCPUs (AMD EPYC).", "r²SCAN single point with band energies, 2 runs (7 atoms, 400 k-points): 7 s (bands at 7 k-points) and 12 s (bands at 60 k-points) on 4 vCPUs (AMD EPYC).", "The learned potential PET-OMat, relaxations of the shaken end members, with the choice of their supercell (112 atoms): 57 s on 4 vCPUs (Intel Xeon).", "icet and the learned potential PET-OMat, search for a special quasirandom structure, and its relaxation to start DFT from (112 atoms): 57 s on 4 vCPUs (Intel Xeon).", "HSE06 single point with band energies (112 atoms, 4 k-points, bands at 1 k-point, spin-polarised): 6.4 min on 32 vCPUs (AMD EPYC).", "Together these used 23 vCPU-hours and 11 s of an H100.", "Its runs, timed or not, include those on its pure end members."]}}